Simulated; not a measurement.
{"formula": "Ti3O5", "space_group": "C2/c", "property": "surface energy and work function", "of": {"face": "(0 0 1)", "termination": "half a plane of Ti, with O at 0.38 Å, O at 1.04 Å, Ti at 1.45 Å and O at 1.66 Å beneath it as cut"}, "method": {"name": "r²SCAN on a slab", "program": "dft", "known_error": "In our r²SCAN tests on four faces of Fe and Ni, work functions were 0.25 to 1.0 eV too low, and Fe's mean surface energy matched measurement; other magnets' are untested."}, "notes": ["The slab was started in the crystal's magnetic order, and no other was tried at the face.", "The surface stress is rough: in our test on one face of a metal, it went from 0.8 to 1.9 N/m with the mesh and the thickness.", "The moments are sizes, for each element's outermost atoms, however deep those lie. Each is within a sphere whose radius is about 0.4 of its atom's shortest bond, so a change in that bond at the face changes the value by that alone.", "The cut leaves half of one plane on each side, and a face that ends in a whole plane can have very different values.", "The cut breaks 19.4 Ti–O (2.00 to 2.04 Å) bonds per nm², for the two new faces together.", "The slab's atoms weren't shaken in DFT, so any distortion that orders the orbitals at the face may have been missed. In our tests with a U on six faces whose ions have a choice of orbitals, shaking lowered two surface energies, by 12 and 23%.", "The slab is bare and stoichiometric. A learned potential (PET-OMat) chose its cut and starting positions, from which r²SCAN relaxed it. A reconstruction may have been missed, and no other thickness was tried.", "The remaining notes are on the crystal's structure and ground state.", "Without a U, r²SCAN can turn an insulating oxide or halide with moments into a metal.", "r²SCAN can give a metal moments that are too large, or that the real one lacks, and can choose the wrong order."], "caution": "Some of these results are doubtful; see the notes after them.", "values": {"surface_energy_J_per_m2": 1.32, "work_function_eV": 3.83, "tensile_surface_stress_averaged_over_directions_N_per_m": 0.2, "outer_atoms_move_out_from_slab_middle_A": {"Ti": -0.27}, "moment_within_spheres_of_topmost_atoms_μB": {"Ti": 0.53}, "their_moment_within_spheres_in_the_crystal_μB": {"Ti": 0.51}}, "structure": {"cell": {"a": 10.21, "b": 5.041, "c": 7.144, "beta": 111.62}, "sites": [["Ti", "4a", 0, 0, 0], ["Ti", "8f", 0.1307, 0.494, 0.2191], ["O", "4e", 0, 0.1936, 0.25], ["O", "8f", 0.0804, 0.3423, 0.9422], ["O", "8f", 0.1895, 0.1542, 0.6563]], "relaxed_in": "r²SCAN", "starting_structure": "a measured one from the Crystallography Open Database", "slab": {"atoms": 64, "thickness_A": 13.3, "surface_cell": {"a": 5.69, "b": 9.12, "gamma": 97.8}}}, "ground_state": {"method": "r²SCAN", "program": "dft", "energy_above_hull_meV_per_atom": 7, "magnetic_order": "ferromagnetic"}, "notes_on_the_results": {"notes": ["Relaxing forms new Ti–O bonds of 1.85 Å in place of severed ones.", "It moves O atoms by up to 2.4 Å, so the values are of a face that has rearranged, and may no longer end as it was cut.", "In r²SCAN+U (U = 1.4 eV on Ti) the crystal has a gap of 0.10 eV. Here it's relaxed and cut without the U, since our slabs can't be started from the orbitals that it fills with one. The slab's d or f electrons may still have settled in other orbitals than the crystal's, which isn't checked directly.", "Another cut of this face gives 1.38 J/m², as the mean of its two sides."]}, "run_times": {"this_property": ["The learned potential PET-OMat, first guess at the structure, which DFT may not use (16 atoms): 9 s on 4 vCPUs (AMD EPYC).", "The learned potential PET-OMat, screening and relaxations of candidate slabs, 5 runs: from 9 s (at most 96 atoms) to 7.8 min (at most 96 atoms, 16 faces) on 16 vCPUs (AMD EPYC), summing to 16 min.", "r²SCAN relaxation in a fixed cell, 3 runs (spin-polarised, cell with vacuum): from 16 min (32 atoms, 56 k-points, 13 steps) to 37 min (64 atoms, 28 k-points, 14 steps) on 16 vCPUs (AMD EPYC), summing to 86 min.", "r²SCAN relaxation in a fixed cell (128 atoms, 16 k-points, spin-polarised, cell with vacuum, 15 steps): 2.3 h on 32 vCPUs (Intel Xeon).", "r²SCAN single point, 7 runs (spin-polarised): from 1.8 min (16 atoms, 1,100 k-points) to 12 min (64 atoms, 60 k-points, cell with vacuum) on 16 vCPUs, summing to 55 min.", "r²SCAN single point (128 atoms, 30 k-points, spin-polarised, cell with vacuum): 33 min on 32 vCPUs (Intel Xeon).", "Together these used 133 vCPU-hours.", "These runs were for 4 cuts of its faces together."]}}